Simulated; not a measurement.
{"formula": "ScNi4Bi", "space_group": "F-43m", "property": "orbital make-up of the electronic states", "method": {"name": "r²SCAN, with Löwdin's projections of the states", "program": "our DFT code", "known_error": "In our tests on 61 crystals, our DFT code and VASP agreed within 0.05 eV on a centre and 1 point on a share nine times in ten, but another choice of orbitals often changes a share by 10 to 60% of itself, and typically moves a centre by 0.1 eV, or by 0.3 for an early metal's d and 0.7 for a metal's p."}, "notes": ["Our DFT code projects the states on free atoms' orbitals, made orthogonal by Löwdin's method, and our own script averages over energy, so counts and shares are approximate.", "A shell's centre is the mean energy of the middle 80% of its filled states, over all its element's atoms, and its marks are the means around their 10% and 90% points. Its count includes its share of the bonds, so a formally empty shell has one too.", "Energies are from the Fermi level, and states are counted down to −12 eV, or −17 for Sc 3d, Bi 6s and Bi 6p. A shell may have gaps between its marks, so its centre is a mean and needn't be a level. Weight in a distant band can pull a mark far out, and the centre too.", "Densities of states are of both spins, and are converged to about 5%, except beside narrow peaks and in dips. Those at the Fermi level are averaged over about 0.1 eV, so beside a steep edge they take in its tail.", "The rest of the states lies in shells that aren't named, such as most elements' outer s, or in no orbital, as between the atoms. Most metals' empty p shells aren't projected on, so their neighbours' counts and shares take in part of that weight.", "The d shell of Sc is wide enough to take in part of the neighbours' states, so its weight in the filled states and at the Fermi level can be too high.", "These states are calculated without spin–orbit coupling, which would split Bi 6p."], "caution": "The crystal's structure or ground state is in some doubt; see the notes after the results.", "values": {"filled_shells": {"Sc 3d": {"electrons_per_atom": 2.0, "centre_eV": -2.55, "lower_mark_eV": -6.0, "upper_mark_eV": -0.6}, "Ni 3d": {"electrons_per_atom": 8.9, "centre_eV": -1.83, "lower_mark_eV": -3.4, "upper_mark_eV": -0.6}, "Bi 6s": {"electrons_per_atom": 1.7, "centre_eV": -11.94, "lower_mark_eV": -12.6, "upper_mark_eV": -5.4}, "Bi 6p": {"electrons_per_atom": 3.6, "centre_eV": -4.52, "lower_mark_eV": -6.7, "upper_mark_eV": -1.0}}, "states_at_the_fermi_level_per_eV_per_atom": 1.01, "mean_states_per_eV_per_atom_in_ranges_from_the_fermi_level": {"−1.5 to 0 eV": 1.85, "−0.3 to 0 eV": 1.26, "0 to 0.3 eV": 0.5, "0 to 1.5 eV": 0.5}, "shares_at_the_fermi_level_percent": {"Ni 3d": 69, "Bi 6p": 14, "Sc 3d": 9, "the rest": 9}, "states_at_the_fermi_level_per_eV_per_atom_of_its_element": {"Sc 3d": 0.53, "Ni 3d": 1.04, "Bi 6s": 0.01, "Bi 6p": 0.83}}, "structure": {"cell": {"a": 6.95}, "sites": [["Sc", "4a", 0, 0, 0], ["Ni", "16e", 0.6259, 0.6259, 0.6259], ["Bi", "4c", 0.25, 0.25, 0.25]], "relaxed_in": "r²SCAN", "starting_structure": "a calculated one from the Alexandria database"}, "ground_state": {"method": "r²SCAN", "program": "our DFT code", "energy_above_hull_meV_per_atom": 144, "magnetic_order": "ferromagnetic", "kind_of_order_is_decided_in_this_method": false}, "notes_on_the_results": {"notes": ["Within 1.5 eV of the Fermi level the density of states, per eV and atom and averaged over about 0.1 eV, is highest (3.10) at −0.95 eV. It stays above half of that from −2.58 to −0.53 eV, which reaches beyond those 1.5 eV. Within 1.5 eV of the Fermi level it is lowest (0.13) at +0.35 eV.", "The remaining notes are on the crystal's structure and ground state.", "The magnetic order is undecided, since the lowest states are too close to rank with confidence. DFT often gives a metal weak moments that the real one lacks, so this one's may not be real."]}, "run_times": {"this_property": ["Our DFT code, r²SCAN single point with density of states (6 atoms, 9×9×9 k-mesh, 16×16×16 k-mesh for the density of states, spin-polarised): 73 s on 4 vCPUs (AMD EPYC)."]}}